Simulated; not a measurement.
{"formula": "Li2S", "space_group": "Fm-3m", "property": "relaxed structure and ground state", "method": {"name": "LAK", "program": "VASP 6.6.1", "in_general": "The crystal is relaxed with density functional theory in VASP, a plane-wave PAW code, using LAK, a meta-GGA functional, with spin. DFT starts from a learned potential's guess (PET-MAD or PET-OMat) where that lies near the starting structure, and from the starting structure too where the guess goes far. A few collinear magnetic orders are tried wherever a moment survives, and the relaxation keeps the starting symmetry unless such an order lowers it. All this is at 0 K, for perfectly ordered crystals, without zero-point energy, spin–orbit coupling, a Hubbard U or long-range dispersion forces. VASP gives the energies, forces and stresses, and our own optimiser moves the atoms and the cell, with the stress corrected for the finite cutoff."}, "values": {"volume_Å3_per_atom": 15.36, "density_g_per_cm3": 1.66, "formation_energy_eV_per_atom": -1.513, "band_gap_eV": 4.29, "least_direct_gap_eV": 5.49, "magnetic_order": "none"}, "structure": {"cell": {"a": 5.691}, "sites": [["Li", "8c", 0.25, 0.25, 0.25], ["S", "4a", 0, 0, 0]], "relaxed_in": "LAK", "starting_structure": "a measured one from the Crystallography Open Database", "before_relaxation": {"space_group": "Fm-3m", "cell": {"a": 5.723}, "sites": [["Li", "8c", 0.25, 0.25, 0.25], ["S", "4a", 0, 0, 0]]}}, "measured": ["Measured at an unlisted temperature: a = 5.723 Å (Solid State Ionics, Proc. Symp. A2 Int. Conf. Adv. Mater. 1991, 325, 1992; COD 1539542). The relaxed volume is 1.7% smaller."], "notes_on_the_results": {"notes": ["Relaxed Li₂S: space group Fm-3m, 3 atoms in the primitive cell, 15.36 Å³ per atom, 1.66 g/cm³", "Neighbours: Li has 4 S at 2.46 Å [LiS₄ tetrahedron]. S has 8 Li at 2.46 Å [SLi₈ cube]. The shortest Li–Li distance is 2.85 Å.", "Formation energy: −1.513 eV per atom, from bcc Li (space group Im-3m) and orthorhombic S₈ (space group Fddd).", "Magnetism: no moments survive from a start with parallel spins.", "Band gap (LAK): 4.29 eV, indirect, from Γ to X. The least direct gap is 5.49 eV, at Γ."]}, "run_times": {"this_calculation": ["VASP, LAK single point, 2 runs (3 atoms): 40 s (432 k-points) and 42 s (5×5×5 k-mesh, spin-polarised, light settings) on 4 vCPUs (AMD EPYC).", "The learned potential PET-OMat, finite-difference Hessian to precondition DFT's relaxation (3 atoms): 8 s on 4 vCPUs (Intel Xeon).", "VASP, LAK relaxation (3 atoms, 5×5×5 k-mesh, 3 steps): 91 s on 4 vCPUs (AMD EPYC).", "VASP, LAK single point with band energies (3 atoms, 6×6×6 k-mesh, bands at 56 k-points): 1.7 min on 4 vCPUs (AMD EPYC).", "Together these used 19 vCPU-minutes."]}}